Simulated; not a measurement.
{"formula": "Sr3MgPtO6", "space_group": "R-3c", "property": "point defect", "of": {"defect": "Al on Mg's site"}, "method": {"name": "r²SCAN supercell at one k-point, searched from several starting structures in PBEsol, corrected for its size, and set against HSE06's band edges", "program": "VASP 6.6.1, with our DFT code for the band edges and the permittivity, and pydefect 0.10.1 for the correction"}, "notes": ["Charges from +1 to −1 were calculated, in a supercell of 66 atoms whose images lie 9.6 Å apart. There, at one mean-value k-point, away from Γ, VASP relaxed 14 defect structures with PBEsol, and then, with r²SCAN, the best at each charge that the defect held. A relaxation stops, often at its first step in the second functional, once it is predicted to gain under 4 meV more in the first or 8 meV in the second, and that gain is counted. One that runs out of steps may have up to 50 meV left. The size correction (after Kumagai and Oba) uses a static permittivity of 11.6 to 11.9 by axis.", "The band edges are HSE06's, by our DFT code, 4.5 eV apart. Aligned by the mean electrostatic potential, HSE06's valence-band top lies 0.89 eV below r²SCAN's, and its conduction-band bottom 0.49 eV above r²SCAN's, whose gap is 3.11 eV with the supercell's settings. These values leave out spin–orbit coupling, which narrows the ground state's gap by 0.07 eV. Unless it is said below, a deep level stays put while those edges move, so its depth changes by that edge's shift.", "Only the nearest neighbours are listed, so longer bonds may be left out.", "The remaining notes are on the crystal's structure and ground state.", "In our tests on compounds of Rh, Ir, Pd, Pt or Au with oxygen or a halogen, the gap in r²SCAN was typically 30 to 50% narrower than HSE06's, which may itself be too wide."], "caution": "Some of these results are doubtful; see the notes after them.", "structure": {"cell": {"a": 9.637, "c": 11.114}, "sites": [["Sr", "18e", 0.3655, 0, 0.25], ["Mg", "6a", 0, 0, 0.25], ["Pt", "6b", 0, 0, 0], ["O", "36f", 0.0211, 0.1724, 0.3841]], "relaxed_in": "r²SCAN", "starting_structure": "a measured one from the Crystallography Open Database"}, "values": {"stable_charges": null, "transition_levels": null, "formation_energy_with_fermi_level_at_valence_band_top_eV": null, "formation_energy_with_fermi_level_in_mid_gap_eV": null}, "ground_state": {"method": "r²SCAN", "program": "our DFT code", "energy_above_hull_meV_per_atom": 0, "magnetic_order": "none"}, "notes_on_the_results": {"notes": ["The defect's levels aren't settled, since at a charge of 0 and −1 a run didn't finish or didn't settle.", "The study goes on without counting those runs of the defect, so none of the numbers below is settled. As the Fermi level rises through the gap, the defect's charge goes from +1 to 0, then −1. (+1/0) lies 3.07 eV above the valence-band top and 1.42 eV below the conduction-band bottom. (0/−1) lies 3.16 eV above the valence-band top and 1.33 eV below the conduction-band bottom. A missing state could only deepen the donor level.", "At a charge of +1, it has 6 O at 1.96 to 2.01 Å, where Mg had 6 O at 2.16 Å. At a charge of 0, with one unpaired electron and 55% of the atoms' spin on one Pt, it has 5 O at 1.84 to 1.97 Å, where Mg had 6 O at 2.16 Å (of which 1 O is now 2.53 Å away). At a charge of −1, it has 5 O at 1.76 to 1.98 Å, where Mg had 6 O at 2.16 Å (of which 1 O is now 2.72 Å away), and one O atom has moved 1.4 Å off its site.", "Formation energy, not settled: 1.50 eV with the Fermi level in mid-gap (−0.75 eV at the valence-band top and 1.00 eV at the conduction-band bottom), under the conditions of growth that favour the defect most, with chemical potentials, counted from the elements at 0 K, of −6.54 eV for Al and −4.89 eV for Mg, in equilibrium with elemental Pt, solid Sr₄PtO₆ from the Materials Project, solid Sr₃Al₄O₉ (structure by analogy) and solid Sr₃Pt₂O₆ (structure by analogy). Where the energy is below zero, the defect would form until it had moved the Fermi level.", "At a charge of 0 the defect can capture a hole from the valence-band top, which frees 3.07 eV. Its luminescence isn't settled, since its levels aren't, so these numbers are only for information. The atoms then move, by 3.6 amu^½ Å in mass-weighted distance, and give 1.51 eV to phonons, so the emission peaks at 1.56 eV. Of that relaxation, 0.29 eV is the correction for the cell's size, mostly for the ions' polarisation beyond it. The motion and its forces are only those within the cell. By the forces that set off that motion, the phonons' mean energy is 50 meV, and so the Huang–Rhys factor is 30. That makes the band 0.65 eV wide at half its height in the cold, and 0.75 eV at 300 K. The two states' parabolas cross 0.40 eV up, which is the classical barrier to capture without light. Any error in HSE06's gap passes into these energies.", "At a charge of 0 and −1 at least one starting structure didn't settle, or rearranged the whole cell, and is left out."], "on_the_method": {"known_error": "Twenty donors' levels were 0.15 eV from measured ones on average, but the seven deeper than 0.1 eV were 0.4 off and the worst 1.4; formation energies were 0.5 eV off for Schottky and Frenkel pairs, nearly all in halides, and a like calculation of neutral oxygen vacancies was 0.8 eV off."}}, "run_times": {"this_property": ["Our DFT code, r²SCAN single point (22 atoms, 32 k-points): 12 s on 4 vCPUs (AMD EPYC).", "Our DFT code, HSE06 single point with band energies (22 atoms, 3×3×3 k-mesh, bands at 3 k-points): 65 s on 16 vCPUs (AMD EPYC).", "Our DFT code, r²SCAN single point with band energies (22 atoms, 80 k-points, bands at 4 k-points): 21 s on 4 vCPUs (AMD EPYC).", "Our DFT code, r²SCAN DFPT Γ-point phonons, permittivity and Born charges with their ground state (22 atoms, 32 k-points, further k-points of its own for the field's response): 38 s on 16 vCPUs (AMD EPYC).", "pydefect, finite-size charge corrections, 13 runs: 2 s each on 4 vCPUs (AMD EPYC), summing to 26 s.", "Its runs, timed or not, include those on the perfect crystal, and any on an element, but not those behind its hull of competing phases."]}}